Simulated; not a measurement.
{"film": "amorphous In–Zn oxide (In:Zn = 1:3)", "defect": "an oxygen vacancy", "method": "Plane-wave PAW DFT in VASP 6.6.1, with the potentials In_d, Ga_d_GW, Zn, O and H, at 450 eV, in a periodic amorphous cell of about 72 metal atoms, made self-consistent at the one k-point (¼, ¼, ¼). Each run begins with a rough one in PBEsol, which in a charged cell gives a BRMIX warning, as it starts from neutral atoms. Every run is a single point at a structure that r²SCAN relaxed in our DFT code, in a cell that a learned potential had quenched. A defect's structure is a minimum from a search about one site. It needn't be the lowest there, nor its charge the stable one. The cell has one defect for about 100 O, and a uniform background cancels any charge. Its O are matched to the perfect film's by the least movement, which also names any vacant site, and a distance from the defect is from the nearest of that site and its H. r²SCAN and LAK are meta-GGAs, and HSE06 is a screened hybrid. A shift is a core electron's binding energy, as XPS sees it, less its element's mean in the perfect cell. An initial-state shift has no hole, and is that of the depth of r²SCAN's 1s level, for the metals too. A shift with the hole comes from the cost in total energy of taking an electron from one atom's O 1s, In 3d, Ga 2p or Zn 2p shell and out of the cell, while the valence electrons relax, without spin, and the atoms and the other core electrons are held. That cost less the 1s level's depth is set against its mean over eight O, or two atoms of that metal, drawn at random from the perfect cell, and the difference is added to the initial-state shift. A defect's cell is aligned with the perfect one on the levels of the half of the atoms that lie furthest from the defect. The atoms described are any hydroxyl's O, the nearest metal to any H on metal and, where electrons are trapped, the nearby metal or pair of metals whose spheres gain most s electrons in r²SCAN. Beside an H, those must also match the metals that hold the electrons in our DFT code. If that leaves no O or no metal, the most changed one is added, which is that within 4 Å whose 1s level the defect moves most, up or down. In, Ga and Zn count as bonded to O within 2.65, 2.35 and 2.5 Å, and to H within 2.45, 2.2 and 2.25, and H to O within 1.3.", "film's_making": "The film is modelled by 7 cubic, periodic and stoichiometric cells of 153 atoms, with no surface and no hydrogen of their own. A learned potential cooled each from a melt, at 30 K/ps from 1,900 to 700 K, at no pressure. Most compositions were cooled more slowly, but those like this one then tend to crystallise. 3 more of this film's cells were dropped for beginning to crystallise. r²SCAN relaxed the cells to zero pressure, though a cube keeps a shear stress of about 1 GPa, and aged them: it put a vacancy (neutral, and +2) or a proton at each O, or a hydride beside each metal atom, relaxed, undid that and relaxed again, and kept any form that was over 0.04 eV lower with no O–O or metal–metal bond. A wider search can still find lower ones. A sputtered or ALD film isn't made so, and its structure may differ.", "known_errors": "An initial-state shift can have the wrong sign beside a defect: in our first 450 or so defects, r²SCAN's hole added 0.4 to 1.0 eV at a hydroxyl, and took 0.3 to 1.0 eV from a metal with trapped electrons, 0.2 ± 0.1 from a hydride's metal and 0.1 ± 0.2 from an O beside a vacancy. Beside a charged defect that was alone, with no free carriers, the shifts would be roughly 0.2 eV higher for each positive charge and lower for each negative one, which can be 100% of them, and that isn't added. The few drawn atoms leave the zero of the shifts with a hole unsure by about 0.04 eV, or 8% of a shift of 0.5 eV. In five defects' cells, a cutoff of 600 eV or four k-points moved r²SCAN's shifts by at most 0.01 eV, or 2% of their mean size. Between gases, such shifts were within about 5% of those of PySCF with all electrons, though each metal had only two or three gases. No larger cell was tried, and no second code has repeated a film.", "lab_check": "Against hydroxyls' measured O 1s shifts in eight crystalline hydroxides and oxyhydroxides, r²SCAN's were 14% (0.16 eV) off on average, mostly too small, which passes our bar of 25%. LAK's and HSE06's were 12% off. In amorphous InGaZnO₄, ZnGa₂O₄ and ZnAl₂O₄, seven separations of O 1s from a metal's line, less the same in that metal's own oxide, were 92% (0.23 eV) off in r²SCAN, which misses that bar, though the sources themselves scatter by 0.1 to 0.3 eV. The shifts of metal–metal bonds in GaSe and InSe had the right sign and were 33% too small, but are too few for a test. No shift at a vacancy or a hydride was checked.", "series": "XPS shifts: oxygen vacancies in amorphous In–Zn oxide (In:Zn = 1:3)", "cell": {"name": "cell 6, site 133", "atoms_with_no_defect": "In18 Zn54 O81", "side_Å": 12.46, "film's_density_g/cm³": 6.03}, "charge": "+2", "metals_about_the_vacant_site_in_the_perfect_film": "In2Zn", "atoms_within_4_Å_of_the_defect_or_described_below,_by_their_numbers_in_this_cell,_xyz_in_Å": "the vacant site: 0.00 0.00 0.00; O 89: -1.64 1.17 1.23; O 103: 0.21 1.90 -1.50; In 16: 0.13 2.31 0.74; In 3: -2.43 -0.30 0.08; Zn 57: -0.25 0.36 -2.62; O 148: -2.11 -0.10 -2.06; Zn 29: 2.87 0.21 0.72; O 143: 2.20 1.96 0.51; O 125: -1.71 -2.13 1.24; O 130: 0.42 -0.96 2.93; O 87: 2.87 -1.69 0.56; Zn 40: 2.15 2.12 -1.55; O 88: 0.90 -1.14 -3.09; Zn 35: 1.66 -2.15 2.19; O 105: 3.12 0.45 -1.57; O 121: 0.35 -3.41 -1.07; Zn 58: -0.57 -3.58 0.64; O 139: 0.09 2.34 2.92; Zn 38: 1.09 0.64 3.61; Zn 22: -1.70 1.45 3.19; Zn 61: -1.23 -1.83 3.29; Zn 31: 0.00 -2.81 -2.84", "atoms": [{"line": "O 1s of atom 105", "is": "the most changed O within 4 Å", "neighbours_(and_how_many_O_each_metal_has)": "Zn at 1.92 Å (4 O), Zn at 1.93 Å (4 O), In at 2.06 Å (5 O), Zn at 2.32 Å (4 O)", "from_the_defect_Å": 3.52, "in_the_perfect_film": "Zn at 1.94 Å (4 O), Zn at 1.96 Å (4 O), In at 2.10 Å (5 O), Zn at 2.15 Å (4 O)", "moved_from_there_Å": 0.11, "initial-state_shift_in_r²SCAN_eV": -0.06, "of_which_the_change_from_the_perfect_film_eV": -0.33, "shift_with_the_hole_eV": {"r²SCAN": 0.03, "LAK": 0.0, "HSE06": 0.03}}, {"line": "Zn 2p of atom 57", "is": "the most changed metal within 4 Å", "neighbours": "O at 1.95, 1.95, 2.00 and 2.10 Å; nearest metal Zn at 2.86 Å", "from_the_defect_Å": 2.65, "in_the_perfect_film": "O at 1.96, 1.96, 1.97 and 2.04 Å; nearest metal Zn at 3.00 Å", "moved_from_there_Å": 0.67, "initial-state_shift_in_r²SCAN_eV": 0.16, "of_which_the_change_from_the_perfect_film_eV": 0.39, "shift_with_the_hole_eV": {"r²SCAN": 0.14, "LAK": 0.14, "HSE06": 0.17}}], "other_atoms_within_4_Å": {"columns": "the atom (and its neighbours), its distance from the defect in Å, its initial-state shift in r²SCAN, and the change in that from the perfect film, in eV", "rows": ["O 89 (In3Zn) 2.36 -0.10 0.26", "O 103 (InZn3, was Zn4) 2.43 0.05 0.20", "In 16 (6 O, was 5 O) 2.43 -0.12 -0.01", "In 3 (5 O) 2.45 0.42 0.27", "O 148 (InZn3) 2.95 0.48 0.25", "Zn 29 (4 O) 2.97 0.22 0.06", "O 143 (InZn3) 2.99 -0.14 -0.25", "O 125 (InZn3) 3.01 0.20 -0.01", "O 130 (Zn3) 3.11 -0.66 -0.01", "O 87 (InZn3) 3.37 0.04 -0.02", "Zn 40 (4 O) 3.39 -0.13 -0.06", "O 88 (InZn3) 3.42 0.07 -0.21", "Zn 35 (4 O) 3.49 -0.34 -0.18", "O 121 (InZn3) 3.59 -0.52 -0.14", "Zn 58 (4 O) 3.68 -0.24 -0.09", "O 139 (InZn3) 3.74 0.08 -0.14", "Zn 38 (4 O) 3.83 -0.10 -0.17", "Zn 22 (4 O, was 5 O) 3.90 0.21 0.24", "Zn 61 (4 O) 3.96 0.08 0.21", "Zn 31 (4 O) 4.00 -0.53 -0.21"]}, "initial-state_shifts_in_r²SCAN_of_the_cell's_80_O": {"mean_change_from_the_perfect_film_of_the_11_within_4_Å_eV": -0.04, "greatest_eV": {"here": 0.76, "at_the_same_sites_in_the_perfect_film": 0.81}, "number_over_+0.8_eV": {"here": 0, "at_the_same_sites_in_the_perfect_film": 1}}, "rough_addition_to_the_shifts_beside_the_defect_if_it_were_alone,_with_no_background_or_free_carriers,_as_a_point_charge_in_the_film's_calculated_static_permittivity_eV": 0.4, "mean_seconds_for_one_hole_on_16_vCPUs,_with_the_last_two_starting_from_r²SCAN's_orbitals": {"the start in PBEsol": 194, "r²SCAN": 332, "LAK": 370, "HSE06": 1819}, "run_times": ["r²SCAN ground state, with core levels and field gradients, in VASP, 2 runs (152 to 153 atoms): 536 to 590 s each on 16 vCPUs (Intel Xeon).", "single points with a core hole in r²SCAN, then LAK, then HSE06, in VASP, 2 runs (152 atoms): 1,969 to 3,464 s each on 16 vCPUs (Intel Xeon).", "LAK ground state, with core levels and field gradients, in VASP (152 atoms): 684 s on 16 vCPUs (AMD EPYC).", "HSE06 ground state, with core levels and field gradients, in VASP (152 atoms): 1,626 s on 16 vCPUs (Intel Xeon)."]}